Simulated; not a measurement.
{"formula": "FeIn2Te4", "space_group": "I-4", "property": "orbital make-up of the electronic states", "method": {"name": "r²SCAN+rVV10, with Löwdin's projections of the states", "program": "our DFT code", "known_error": "In our tests on 61 crystals, our DFT code and VASP agreed within 0.05 eV on a centre and 1 point on a share nine times in ten, but another choice of orbitals often changes a share by 10 to 60% of itself, and typically moves a centre by 0.1 eV, or by 0.3 for an early metal's d and 0.7 for a metal's p."}, "notes": ["Our DFT code projects the states on free atoms' orbitals, made orthogonal by Löwdin's method, and our own script averages over energy, so counts and shares are approximate.", "A shell's centre is the mean energy of the middle 80% of its filled states, over all its element's atoms, and its marks are the means around their 10% and 90% points. Its count includes its share of the bonds, so a formally empty shell has one too.", "Energies are from the valence-band top, and states are counted down to −12 eV, or −17 for In 5s, In 5p, Te 5s and Te 5p. A shell may have gaps between its marks, so its centre is a mean and needn't be a level. Weight in a distant band can pull a mark far out, and the centre too.", "The shares of the highest filled and the lowest empty state are means over any states that are degenerate with them. Those within 0.3 eV can differ, since a flatter band nearby can outweigh that state.", "The rest of the states lies in shells that aren't named, such as most elements' outer s, or in no orbital, as between the atoms. Most metals' empty p shells aren't projected on, so their neighbours' counts and shares take in part of that weight.", "These states are calculated without spin–orbit coupling, which would split In 5p and Te 5p.", "The remaining notes are on the crystal's structure and ground state.", "Without a U, the gap in r²SCAN+rVV10 of a compound with moments on an open d shell can be several times too narrow.", "r²SCAN+rVV10 can choose the wrong magnetic order, or give one to a crystal that really has none."], "caution": "The crystal's structure or ground state is in some doubt; see the notes after the results.", "values": {"filled_shells": {"Fe 3d": {"electrons_per_atom": 6.5, "centre_eV": -3.08, "lower_mark_eV": -4.4, "upper_mark_eV": -0.4}, "In 5s": {"electrons_per_atom": 1.1, "centre_eV": -6.22, "lower_mark_eV": -11.5, "upper_mark_eV": -3.6}, "In 5p": {"electrons_per_atom": 1.7, "centre_eV": null, "lower_mark_eV": null, "upper_mark_eV": -1.6}, "Te 5s": {"electrons_per_atom": 1.7, "centre_eV": -11.17, "lower_mark_eV": -11.9, "upper_mark_eV": -7.7}, "Te 5p": {"electrons_per_atom": 4.4, "centre_eV": -2.59, "lower_mark_eV": -5.1, "upper_mark_eV": -1.0}}, "shares_within_0.3_eV_of_the_valence_band_top_percent": {"Fe 3d": 74, "Te 5p": 16, "In 5p": 4, "In 5s": 2, "Te 5s": 1, "the rest": 3}, "shares_within_0.3_eV_of_the_conduction_band_bottom_percent": {"Fe 3d": 72, "Te 5p": 11, "In 5s": 8, "In 5p": 3, "Te 5s": 1, "the rest": 4}, "shares_of_the_highest_filled_state_percent": {"Fe 3d": 74, "Te 5p": 18, "In 5p": 5, "In 5s": 1, "the rest": 2}, "shares_of_the_lowest_empty_state_percent": {"Fe 3d": 62, "Te 5p": 15, "In 5s": 15, "In 5p": 1, "Te 5s": 1, "the rest": 5}}, "structure": {"cell": {"a": 6.185, "c": 12.226}, "sites": [["Fe", "2a", 0, 0, 0], ["In", "2b", 0, 0, 0.5], ["In", "2c", 0, 0.5, 0.25], ["Te", "8g", 0.2124, 0.2625, 0.8688]], "relaxed_in": "r²SCAN+rVV10", "starting_structure": "a calculated one from the Alexandria database"}, "ground_state": {"method": "r²SCAN+rVV10", "program": "our DFT code", "energy_above_hull_meV_per_atom": 34, "magnetic_order": "antiferromagnetic"}, "notes_on_the_results": {"notes": ["Part of In 5p lies far down, among the s bands, which pull its lower mark down to −11.3 eV, and can pull its centre too, which comes out at −4.69 eV, so neither is given as a value.", "The remaining notes are on the crystal's structure and ground state.", "Another structure of this formula, one built by analogy with a form of MnIn₂Te₄, in space group I-42m, lies 6 meV per atom below the crystal.", "In its magnetic order, a distortion strains the crystal by up to 0.6% and shifts atoms by up to 0.02 Å, which is averaged out in the structure that is given."]}, "run_times": {"this_property": ["Our DFT code, r²SCAN+rVV10 single point with density of states (14 atoms, 90 k-points, 400-point k-mesh for the density of states, spin-polarised): 5.5 min on 16 vCPUs (Intel Xeon)."]}}